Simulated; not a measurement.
{"material": "P6/mmm HfB₂(0001) on Fm-3m Co₂FeSi(111)", "family": "joints between two conductors", "design": {"substrate": "Co2FeSi", "film": "HfB2", "fit": 1}, "method": "One abrupt interface between two stoichiometric slabs in vacuum, at 0 K, with the film strained to the substrate. Indices are on the axes of each space group's standard setting. Each crystal was relaxed beforehand in r²SCAN+rVV10 in VASP. The learned potential PET-MAD ranked its faces and endings, and with D3 chose the arrangement, and but for magnetic metals and some other magnets set the film's thinning and inner displacements and each slab's far face, which DFT holds as they are. r²SCAN+rVV10 in our DFT code (PAW, 480 eV, dipole correction) relaxed up to 6 Å on each side of the interface, and the same atoms of each slab alone, for up to three pairs of endings. The values are those of the pair with the highest work of separation less the cost of its two cuts, which is the potential's less what the bare slabs gain in DFT.", "check_against_measurements": {"summary": "The works were compared with published values for 30 pairs. The 6 pairs of solid elements, whose values rest on estimated surface energies, were 0.27 J/m² off (root mean square), but the 24 of a metal on a carbide, nitride or boride, mostly measured as liquid drops and then raised by 28% (the median by which the solid metals' calculated surface energies exceed their liquids' measured surface tensions), were 1.3 J/m² too high on average, and their differences hardly beat predicting none (1.15 against 1.26 J/m²). The work functions of 41 faces, nearly all of elements, were 0.31 eV off, and 0.11 eV too low on average. Works between other compounds, and the distance, are unchecked. About a fifth of the library was added after this comparison: most of its magnets, ordered alloys and semimetals, every crystal of over 24 atoms, and those with Pr, Nd or a noble gas.", "properties": {"work of separation": {"bar": "missed, with an error in a change of 1.18 J/m², against a bar of 0.45 and 1.44 for predicting no change", "least_change_taken_as_resolved": "1.45 J/m²"}, "contact potential": {"bar": "missed, with an error in a change of 0.41 eV, against a bar of 0.30 and 0.82 for predicting no change", "least_change_taken_as_resolved": "0.45 eV"}}}, "warnings": ["r²SCAN often makes a magnetic metal's moments too large, as it may Co₂FeSi's.", "Nothing tests how far the two crystals would react in time, or whether this interface could be grown. Other faces, endings or oxygen contents can give very different values."], "substrate": {"formula": "Co2FeSi", "space_group": "Fm-3m", "lattice_lengths_A": [5.587, 5.587, 5.587], "face": "(111)", "cells_in_the_ending": 1, "outer_planes_before_relaxing": "Co, Fe at 0.8 Å, Co at 1.6 Å, Si at 2.4 Å", "on_the_relaxed_bare_face": "each element's outermost atom lies at a depth of 0.0 Å for Co, 0.8 Å for Fe and 2.3 Å for Si", "bare_work_function_eV": 4.65}, "film": {"formula": "HfB2", "space_group": "P6/mmm", "lattice_lengths_A": [3.133, 3.133, 3.475], "face": "(0001)", "cells_in_the_ending": 1, "outer_planes_before_relaxing": "Hf, B₂ at 1.7 Å", "on_the_relaxed_bare_face": "each element's outermost atom lies at a depth of 0.0 Å for Hf and 1.7 Å for B", "note": "The lattice lengths are the unstrained crystal's, and the bare levels the strained film's.", "bare_work_function_eV": 4.91}, "fit": "7 cells of HfB₂(0001) on 4 of Co₂FeSi(111), with [1-540] along [10-1], in 54.1 Å² and 148 atoms; the film is strained by −4.7% and −4.7% in the plane and +2.7% along its normal", "values": {"work_of_separation_J_per_m2": 4.81, "shortest_distance_across_A": 2.34, "contact_potential_eV": 0.26}, "standard_errors": {"work_of_separation_J_per_m2": 0.16, "contact_potential_eV": 1.01, "shortest_distance_across_A": 0.21}, "definitions": {"work_of_separation_J_per_m2": "The energy to part the interface into two relaxed slabs, with the film still strained.", "shortest_distance_across_A": "The shortest distance between an atom of the substrate and one of the film.", "contact_potential_eV": "The film's work function less the substrate's, on the bare faces that join.", "standard_errors": "Rough allowances for tied endings, a field in a slab, charge in r²SCAN's bands or a semimetal's gap on the k-mesh. They aren't statistical, and leave out the method's own error."}, "search": ["the learned potential PET-MAD, with D3's dispersion, relaxed 48 placings of 6 pairs of endings, and has a work of separation of 5.58 J/m² for this one", "Co₂FeSi ends, before relaxing and in one cell of its face, in Co, Fe at 0.8 Å, Co at 1.6 Å, Si at 2.4 Å", "HfB₂ ends, before relaxing and in one cell of its face, in Hf, B₂ at 1.7 Å", "the potential has no spin, and was given Ni in place of Co and Cr in place of Fe", "in the search, magnetic Co₂FeSi kept its bulk's structure throughout"], "other_endings": ["in the same DFT with Co₂FeSi ending in Fe, Co at 0.8 Å, Si at 1.6 Å, Co at 2.4 Å and HfB₂ ending in B₂, Hf at 1.7 Å, which ranks 0.29 J/m² behind: contact potential +2.28 eV and work of separation 4.49 J/m², with a bare work function of 4.04 eV for Co₂FeSi, a bare work function of 6.32 eV for HfB₂ and B–Fe nearest across (its joined cell's furthest atom, of Fe, moved 0.47 Å; less sure, for an unsettled relaxation)", "in the same DFT with Co₂FeSi ending in Fe, Co at 0.8 Å, Si at 1.6 Å, Co at 2.4 Å, which ranks 0.80 J/m² behind: contact potential +0.87 eV and work of separation 3.86 J/m², with a bare work function of 4.04 eV for Co₂FeSi and Hf–Fe nearest across (its joined cell's furthest atom, of Fe, moved 0.27 Å)", "another pair of endings ties with the first, in this ranking or in the potential's alone, so its values could have come first"], "bonding": "shortest distance across 2.34 Å (Hf–Co, the film's atom first); contacts within 1.17 times their covalent radii and 0.7 Å of both atoms' shortest: Hf–Co 18.5 per nm² at 2.34–3.42 Å, Hf–Fe 11.1 per nm² at 2.72–3.03 Å", "magnetism": ["bulk Co₂FeSi is ferromagnetic, with 1.5 µB on Co and 3.1 µB on Fe and 6.0 µB for each formula unit, which came lowest from 10 collinear starts in VASP's r²SCAN before it was relaxed, by 186 meV for each magnetic atom; longer and non-collinear orders weren't tried, and the real crystal's may differ", "in our DFT code's spheres, which differ from VASP's, its magnetic atoms nearest the interface have 2.6 to 2.8 µB on Fe and 1.0 to 1.1 µB on Co, against 3.0 µB on Fe and 1.9 µB on Co at the bare face; inside the slab they have 3.0 µB on Fe and 1.5 µB on Co", "with spins started as in the bulk, the joined cell has 85.7 µB, and its parts 91.0"], "moments_of_the_structures_atoms_bohr_magnetons": [-0.06, 1.17, 2.99, 1.39, -0.02, 1.48, 3.04, 1.47, -0.01, 1.42, 3.02, 1.36, -0.03, 1.36, 2.63, 1.05, -0.06, 1.17, 2.99, 1.39, -0.02, 1.48, 3.04, 1.47, -0.02, 1.42, 3.02, 1.33, -0.03, 1.34, 2.85, 1.12, -0.06, 1.17, 2.99, 1.39, -0.02, 1.47, 3.04, 1.47, -0.02, 1.41, 3.02, 1.34, -0.03, 1.44, 2.82, 1.04, -0.06, 1.17, 2.99, 1.39, -0.02, 1.48, 3.04, 1.47, -0.02, 1.41, 3.02, 1.33, -0.02, 1.34, 2.81, 1.02, 0.04, 0.03, 0.03, 0.0, 0.0, 0.0, 0.0, 0.0, 0.0, -0.0, 0.0, -0.07, 0.04, 0.04, 0.03, 0.0, 0.0, 0.0, -0.0, -0.0, 0.0, -0.0, -0.0, -0.07, 0.03, 0.04, 0.03, 0.0, 0.0, 0.0, 0.0, 0.0, 0.0, 0.0, -0.0, -0.08, 0.03, 0.03, 0.03, 0.0, 0.0, 0.0, 0.0, 0.0, 0.0, -0.0, -0.0, -0.07, 0.03, 0.03, 0.03, 0.0, 0.0, 0.0, 0.0, 0.0, 0.0, -0.0, -0.0, -0.08, 0.03, 0.03, 0.02, 0.0, 0.0, 0.0, 0.0, 0.0, 0.0, -0.0, -0.0, -0.09, 0.03, 0.03, 0.03, 0.0, 0.0, 0.0, 0.0, 0.0, 0.0, -0.0, -0.0, -0.07], "structure": {"cell_A": [[7.902, 0.0, 0.0], [-3.951, 6.843, 0.0], [0.0, 0.0, 40.32]], "symbols": "Si Co Fe Co Si Co Fe Co Si Co Fe Co Si Co Fe Co Si Co Fe Co Si Co Fe Co Si Co Fe Co Si Co Fe Co Si Co Fe Co Si Co Fe Co Si Co Fe Co Si Co Fe Co Si Co Fe Co Si Co Fe Co Si Co Fe Co Si Co Fe Co B B Hf B B Hf B B Hf B B Hf B B Hf B B Hf B B Hf B B Hf B B Hf B B Hf B B Hf B B Hf B B Hf B B Hf B B Hf B B Hf B B Hf B B Hf B B Hf B B Hf B B Hf B B Hf B B Hf B B Hf B B Hf B B Hf B B Hf B B Hf", "substrate_atoms": 64, "positions_from_the_learned_potential_A": [[1.98, 1.14, 6.95], [0.0, 2.28, 7.75], [0.0, 0.0, 8.56], [1.98, 1.14, 9.36], [0.0, 2.28, 10.17], [0.0, 0.0, 10.98], [1.98, 1.14, 11.78], [0.0, 2.28, 12.59], [0.0, 0.0, 13.4], [1.98, 1.14, 14.2], [0.0, 2.28, 15.01], [0.0, 0.0, 15.82], [1.98, 1.14, 16.62], [0.0, 2.28, 17.43], [0.0, 0.0, 18.24], [1.98, 1.14, 19.04], [-0.0, 4.56, 6.95], [-1.98, 5.7, 7.75], [-1.98, 3.42, 8.56], [-0.0, 4.56, 9.36], [-1.98, 5.7, 10.17], [-1.98, 3.42, 10.98], [0.0, 4.56, 11.78], [-1.98, 5.7, 12.59], [-1.98, 3.42, 13.4], [0.0, 4.56, 14.2], [-1.98, 5.7, 15.01], [-1.98, 3.42, 15.82], [0.0, 4.56, 16.62], [-1.98, 5.7, 17.43], [-1.98, 3.42, 18.24], [0.0, 4.56, 19.04], [5.93, 1.14, 6.95], [3.95, 2.28, 7.75], [3.95, 0.0, 8.56], [5.93, 1.14, 9.36], [3.95, 2.28, 10.17], [3.95, 0.0, 10.98], [5.93, 1.14, 11.78], [3.95, 2.28, 12.59], [3.95, 0.0, 13.4], [5.93, 1.14, 14.2], [3.95, 2.28, 15.01], [3.95, 0.0, 15.82], [5.93, 1.14, 16.62], [3.95, 2.28, 17.43], [3.95, 0.0, 18.24], [5.93, 1.14, 19.04], [3.95, 4.56, 6.95], [1.98, 5.7, 7.75], [1.98, 3.42, 8.56], [3.95, 4.56, 9.36], [1.98, 5.7, 10.17], [1.98, 3.42, 10.98], [3.95, 4.56, 11.78], [1.98, 5.7, 12.59], [1.98, 3.42, 13.4], [3.95, 4.56, 14.2], [1.98, 5.7, 15.01], [1.98, 3.42, 15.82], [3.95, 4.56, 16.62], [1.98, 5.7, 17.43], [1.98, 3.42, 18.24], [3.95, 4.56, 19.04], [4.74, 0.81, 33.37], [4.17, 2.44, 33.37], [5.86, 2.12, 31.69], [4.73, 0.81, 29.91], [4.17, 2.44, 29.91], [5.86, 2.12, 28.14], [4.74, 0.81, 26.36], [4.17, 2.44, 26.36], [5.87, 2.12, 24.59], [4.75, 0.8, 22.83], [4.17, 2.44, 22.88], [5.86, 2.18, 21.15], [2.48, 2.77, 33.37], [1.91, 4.4, 33.37], [3.6, 4.07, 31.69], [2.48, 2.77, 29.91], [1.91, 4.4, 29.91], [3.61, 4.07, 28.14], [2.48, 2.77, 26.36], [1.91, 4.4, 26.36], [3.6, 4.08, 24.59], [2.46, 2.75, 22.86], [1.89, 4.4, 22.83], [3.57, 4.03, 21.21], [-2.04, 6.68, 33.37], [1.35, 1.46, 33.37], [3.04, 1.14, 31.69], [-2.04, 6.68, 29.91], [1.35, 1.46, 29.91], [3.04, 1.14, 28.14], [-2.04, 6.68, 26.36], [1.35, 1.47, 26.36], [3.04, 1.13, 24.58], [-2.04, 6.68, 22.81], [1.34, 1.46, 22.82], [3.11, 1.13, 21.12], [0.22, 4.72, 33.37], [-0.34, 6.35, 33.37], [1.35, 6.03, 31.69], [0.22, 4.72, 29.91], [-0.34, 6.35, 29.91], [1.35, 6.03, 28.14], [0.22, 4.72, 26.36], [-0.34, 6.35, 26.36], [1.35, 6.03, 24.59], [0.22, 4.73, 22.79], [-0.34, 6.34, 22.8], [1.36, 6.01, 20.93], [-0.34, 1.79, 33.37], [-0.91, 3.42, 33.37], [0.78, 3.1, 31.69], [-0.35, 1.79, 29.91], [-0.91, 3.42, 29.91], [0.78, 3.1, 28.14], [-0.34, 1.79, 26.36], [-0.91, 3.42, 26.36], [0.78, 3.1, 24.59], [-0.34, 1.79, 22.82], [-0.9, 3.44, 22.82], [0.79, 3.06, 21.0], [3.04, 5.7, 33.37], [6.43, 0.48, 33.37], [0.22, 0.16, 31.69], [3.04, 5.7, 29.91], [6.43, 0.49, 29.91], [0.22, 0.16, 28.14], [3.04, 5.7, 26.36], [6.43, 0.49, 26.36], [0.22, 0.16, 24.58], [3.03, 5.71, 22.82], [6.43, 0.48, 22.81], [0.2, 0.16, 21.02], [5.3, 3.75, 33.37], [4.73, 5.37, 33.37], [-1.48, 5.05, 31.69], [5.3, 3.75, 29.91], [4.73, 5.37, 29.91], [-1.47, 5.05, 28.14], [5.3, 3.75, 26.36], [4.73, 5.38, 26.36], [-1.47, 5.06, 24.59], [5.31, 3.76, 22.86], [4.73, 5.39, 22.83], [-1.52, 5.08, 20.97]], "relaxed_positions_A": [[1.98, 1.14, 6.95], [0.0, 2.28, 7.75], [0.0, 0.0, 8.56], [1.98, 1.14, 9.36], [0.0, 2.28, 10.17], [0.0, 0.0, 10.98], [1.98, 1.14, 11.78], [0.0, 2.28, 12.59], [0.0, 0.0, 13.4], [1.98, 1.14, 14.19], [0.0, 2.28, 15.03], [0.0, -0.0, 15.75], [1.99, 1.14, 16.57], [0.01, 2.32, 17.39], [-0.04, 0.03, 18.16], [1.84, 1.12, 18.83], [0.0, 4.56, 6.95], [-1.98, 5.7, 7.75], [-1.98, 3.42, 8.56], [0.0, 4.56, 9.36], [-1.98, 5.7, 10.17], [-1.98, 3.42, 10.98], [0.0, 4.56, 11.78], [-1.98, 5.7, 12.59], [-1.98, 3.42, 13.4], [0.0, 4.56, 14.18], [-1.97, 5.7, 15.03], [-1.98, 3.42, 15.79], [-0.0, 4.56, 16.56], [-1.96, 5.71, 17.38], [-1.96, 3.39, 18.34], [0.05, 4.53, 18.82], [5.93, 1.14, 6.95], [3.95, 2.28, 7.75], [3.95, 0.0, 8.56], [5.93, 1.14, 9.36], [3.95, 2.28, 10.17], [3.95, 0.0, 10.98], [5.93, 1.14, 11.78], [3.95, 2.28, 12.59], [3.95, 0.0, 13.4], [5.92, 1.14, 14.19], [3.95, 2.28, 15.04], [3.95, -0.0, 15.79], [5.93, 1.14, 16.57], [3.97, 2.27, 17.43], [3.89, -0.01, 18.32], [5.91, 1.05, 18.83], [3.95, 4.56, 6.95], [1.98, 5.7, 7.75], [1.98, 3.42, 8.56], [3.95, 4.56, 9.36], [1.98, 5.7, 10.17], [1.98, 3.42, 10.98], [3.95, 4.56, 11.78], [1.98, 5.7, 12.59], [1.98, 3.42, 13.4], [3.95, 4.56, 14.18], [1.97, 5.7, 15.03], [1.98, 3.42, 15.79], [3.95, 4.55, 16.54], [1.95, 5.67, 17.39], [2.07, 3.43, 18.35], [4.05, 4.71, 18.78], [4.76, 0.82, 33.22], [4.19, 2.45, 33.22], [5.88, 2.13, 31.53], [4.76, 0.82, 29.75], [4.19, 2.45, 29.75], [5.88, 2.13, 27.98], [4.76, 0.83, 26.2], [4.19, 2.45, 26.2], [5.89, 2.13, 24.42], [4.77, 0.82, 22.64], [4.2, 2.45, 22.67], [5.89, 2.17, 20.96], [2.5, 2.78, 33.22], [1.93, 4.41, 33.22], [3.63, 4.08, 31.53], [2.5, 2.78, 29.75], [1.93, 4.41, 29.75], [3.63, 4.08, 27.98], [2.5, 2.78, 26.2], [1.93, 4.41, 26.2], [3.62, 4.09, 24.42], [2.49, 2.77, 22.66], [1.92, 4.41, 22.63], [3.61, 4.06, 20.98], [-2.02, 6.69, 33.22], [1.37, 1.47, 33.22], [3.06, 1.15, 31.53], [-2.02, 6.69, 29.75], [1.37, 1.48, 29.75], [3.06, 1.15, 27.98], [-2.02, 6.69, 26.2], [1.37, 1.48, 26.2], [3.06, 1.15, 24.42], [-2.01, 6.69, 22.63], [1.37, 1.47, 22.64], [3.12, 1.15, 20.9], [0.24, 4.73, 33.22], [-0.32, 6.36, 33.22], [1.37, 6.04, 31.53], [0.24, 4.73, 29.75], [-0.32, 6.36, 29.75], [1.37, 6.04, 27.98], [0.24, 4.74, 26.2], [-0.32, 6.36, 26.2], [1.37, 6.04, 24.42], [0.24, 4.74, 22.61], [-0.31, 6.36, 22.6], [1.4, 6.01, 20.75], [-0.32, 1.8, 33.22], [-0.89, 3.43, 33.22], [0.8, 3.11, 31.53], [-0.32, 1.8, 29.75], [-0.89, 3.43, 29.75], [0.8, 3.11, 27.98], [-0.32, 1.8, 26.2], [-0.89, 3.43, 26.2], [0.8, 3.11, 24.42], [-0.32, 1.8, 22.64], [-0.88, 3.45, 22.63], [0.79, 3.07, 20.83], [3.06, 5.71, 33.22], [6.45, 0.5, 33.22], [0.24, 0.17, 31.53], [3.06, 5.71, 29.75], [6.45, 0.5, 29.75], [0.24, 0.17, 27.98], [3.06, 5.71, 26.2], [6.45, 0.5, 26.2], [0.24, 0.17, 24.42], [3.05, 5.72, 22.63], [6.45, 0.49, 22.63], [0.23, 0.17, 20.87], [5.32, 3.76, 33.22], [4.76, 5.38, 33.22], [-1.45, 5.06, 31.53], [5.32, 3.76, 29.75], [4.76, 5.39, 29.75], [-1.45, 5.06, 27.98], [5.32, 3.76, 26.2], [4.76, 5.39, 26.2], [-1.45, 5.06, 24.42], [5.33, 3.77, 22.66], [4.76, 5.4, 22.64], [-1.49, 5.11, 20.78]], "largest_force_eV_per_A": 0.069}, "run_times": ["structure search with the learned potential PET-MAD and D3 (148 atoms): 253 s on 16 vCPUs (AMD EPYC).", "r²SCAN+rVV10 relaxation of a slab in our DFT code, 9 runs (64 to 148 atoms): 79 to 4,367 s each on 16 vCPUs (AMD EPYC, Intel Xeon).", "r²SCAN+rVV10 single point of a slab in our DFT code, 3 runs (148 atoms): 861 to 3,846 s each on 60 vCPUs (AMD EPYC).", "r²SCAN+rVV10 single point of a slab in our DFT code, 4 runs (64 to 84 atoms): 134 to 254 s each on 16 vCPUs (AMD EPYC)."]}